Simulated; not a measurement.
{"formula": "HoMnCu4P3", "space_group": "Pnma", "property": "electric field gradients and quadrupole couplings", "method": {"name": "r²SCAN", "program": "our DFT code", "known_error": "In our tests on 74 crystals, none a known magnet or with a U, 83 quadrupole couplings lay typically 10% from the measured ones, but small ones can be far off, and in four salts with nearly degenerate d orbitals Fe's Mössbauer splittings were mostly 1.6 to 3 times too large."}, "notes": ["The gradients are for atoms at rest. Vzz is the tensor's principal value of largest size. A coupling is the size of eQVzz/h, for the isotope's tabulated quadrupole moment Q (Stone, IAEA, INDC(NDS)-0833, 2021). A site's number counts its element's sites in the structure's order.", "The gradients are those of the magnetic state, whose order, uneven filling of the orbitals or slight distortion can give a site a gradient or an asymmetry that the structure's symmetry forbids. Where it makes a site's atoms differ, the largest is given. An NQR line leaves out the hyperfine field of that order, which would split it.", "In our tests on five metals of lanthanides with 4f in the core, each relaxed in both codes, our DFT code's and VASP's gradients at atoms other than the lanthanide and Pt differed by up to a quarter, and small ones and their asymmetries by more.", "Any hyperfine field from the 4f moments of Ho is left out.", "The remaining notes are on the crystal's structure and ground state.", "Ho is calculated as trivalent, with its 4f electrons held in the core, so their moment and levels are left out. Its PAW file is pslibrary's, regenerated with an added f projector that was set by agreement with VASP.", "r²SCAN can give a metal moments that are too large, or that the real one lacks, and can choose the wrong order."], "caution": "Some of these results are doubtful; see the notes after them.", "structure": {"cell": {"a": 12.551, "b": 3.761, "c": 10.81}, "sites": [["Ho", "4c", 0.2084, 0.25, 0.0792], ["Mn", "4c", 0.4811, 0.25, 0.208], ["Cu", "4c", 0.1789, 0.25, 0.7838], ["Cu", "4c", 0.1956, 0.25, 0.3701], ["Cu", "4c", 0.435, 0.25, 0.9597], ["Cu", "4c", 0.4943, 0.25, 0.5878], ["P", "4c", 0.122, 0.25, 0.5784], ["P", "4c", 0.3709, 0.25, 0.755], ["P", "4c", 0.3847, 0.25, 0.4053]], "relaxed_in": "r²SCAN", "starting_structure": "a calculated one from the Materials Project"}, "values": {"sites": {"Ho": {"Vzz_1e21_V_per_m2": null}, "Mn": {"Vzz_1e21_V_per_m2": -1.68, "asymmetry": 0.04, "isotope": "55Mn", "quadrupole_coupling_size_MHz": 13.4, "highest_NQR_line_MHz": 4.01}, "Cu1": {"Vzz_1e21_V_per_m2": 0.9, "asymmetry": 0.7, "Vzz_axis": "along b", "isotope": "63Cu", "quadrupole_coupling_size_MHz": 4.79, "highest_NQR_line_MHz": 2.58}, "Cu2": {"Vzz_1e21_V_per_m2": -0.48, "asymmetry": 0.51, "Vzz_axis": "at 61° to its shortest bond (to P)", "isotope": "63Cu", "quadrupole_coupling_size_MHz": 2.57, "highest_NQR_line_MHz": 1.34}, "Cu3": {"Vzz_1e21_V_per_m2": 0.51, "asymmetry": 0.73, "Vzz_axis": "along b", "isotope": "63Cu", "quadrupole_coupling_size_MHz": 2.73, "highest_NQR_line_MHz": 1.48}, "Cu4": {"Vzz_1e21_V_per_m2": 0.69, "asymmetry": 0.06, "Vzz_axis": "along b", "isotope": "63Cu", "quadrupole_coupling_size_MHz": 3.67, "highest_NQR_line_MHz": 1.83}, "P1": {"Vzz_1e21_V_per_m2": 2.65, "asymmetry": 0.47}, "P2": {"Vzz_1e21_V_per_m2": 3.34, "asymmetry": 0.5}, "P3": {"Vzz_1e21_V_per_m2": -4.02, "asymmetry": 0.89}}}, "ground_state": {"method": "r²SCAN", "program": "our DFT code", "energy_above_hull_meV_per_atom": 0, "magnetic_order_without_4f_moments": "antiferromagnetic"}, "notes_on_the_results": {"notes": ["In 10²¹ V/m², Vzz comes out as −6.21 (asymmetry 0.58) at Ho. That isn't given as a value, since the 4f electrons are frozen as a round shell, which leaves out their own gradient.", "By Löwdin's projections, Cu1's d orbitals hold 9.74 electrons, and dxy + dx²−y² − (dxz + dyz)/2 − dz² is −0.01, with z along the axis of Vzz; Cu3's d orbitals hold 9.73 electrons, and dxy + dx²−y² − (dxz + dyz)/2 − dz² is −0.01, with z along the axis of Vzz; Cu4's d orbitals hold 9.74 electrons, and dxy + dx²−y² − (dxz + dyz)/2 − dz² is −0.01, with z along the axis of Vzz. These counts move charge from anions to cations, so they compare only between sites with like neighbours, and to about 0.03 electron. A positive imbalance makes Vzz more positive, but uneven p orbitals, which aren't counted, often outweigh it.", "At Mn, P1, P2 and P3, a coarser mesh of k-points may change the gradient by up to a quarter, or by 0.04 × 10²¹ V/m² where it is small.", "Where the asymmetry is near 1, Vzz's sign and axis say little.", "The remaining notes are on the crystal's structure and ground state.", "The ground state's bands, in r²SCAN, touch or overlap only slightly, and that functional can close a real gap."]}, "run_times": {"this_property": ["Our DFT code, r²SCAN single point with electric field gradients, 2 runs (36 atoms, spin-polarised): 5.3 min (108 k-points) and 11 min (216 k-points) on 16 vCPUs (Intel Xeon).", "Our DFT code, r²SCAN single point (36 atoms, 180 k-points, spin-polarised): 6.8 min on 16 vCPUs (Intel Xeon).", "Together these used 6.2 vCPU-hours."]}}